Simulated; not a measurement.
{"formula": "CdIn2Te4", "space_group": "I-4", "property": "the gap and the moments in a hybrid functional", "method": {"name": "a hybrid functional, starting from the crystal as relaxed in r²SCAN+rVV10", "program": "dft", "settings": {"hybrid": "PBE0"}, "run_in": "PBE0", "as_run": ["The DFT code calculated the crystal as relaxed in r²SCAN+rVV10, with no atom moved, in PBE0, which has 25% exact exchange at every range, with the rest of exchange and correlation from PBE."], "in_general": "Bands and any moments are made self-consistent in the hybrid from the ground state's magnetic order, with atoms held and without spin–orbit coupling. The less a crystal screens, the more exact exchange it needs. In our tests against 125 nonmagnetic solids' measured gaps, HSE06 was mostly nearer where PBE0 gave under 5 eV, which averaged 0.5 too wide. PBE0 was nearer above. Beyond 6.5 eV both fell short. The DFT code gives the levels and the moments, and our own scripts find the band edges among them.", "caveats": ["Spin–orbit coupling, which is left out, may narrow this gap. In our tests on 257 tellurides, pooled over methods from PBE and r²SCAN to hybrids and G₀W₀, it took 0.2 eV off the gap in the median, and up to 0.6."]}, "notes": ["The DFT code calculated the crystal as relaxed in r²SCAN+rVV10, with no atom moved, in PBE0, which has 25% exact exchange at every range, with the rest of exchange and correlation from PBE."], "values": {"band_gap_by_PBE0_in_eV": 2.26}, "structure": {"cell": {"a": 6.292, "c": 12.475}, "sites": [["Cd", "2a", 0, 0, 0], ["In", "2b", 0, 0, 0.5], ["In", "2c", 0, 0.5, 0.25], ["Te", "8g", 0.2236, 0.2721, 0.6376]], "relaxed_in": "r²SCAN+rVV10", "starting_structure": "a measured one from the Crystallography Open Database"}, "notes_on_the_results": {"notes": ["Band gap (PBE0): 2.26 eV, direct, at Γ. Spin–orbit coupling, which is left out, may narrow this gap. In our tests on 257 tellurides, pooled over methods from PBE and r²SCAN to hybrids and G₀W₀, it took 0.2 eV off the gap in the median, and up to 0.6. r²SCAN+rVV10's own gap is 1.34 eV, and direct."]}, "run_times": {"this_calculation": ["PBE0 single point with band energies (7 atoms, 75 k-points, bands at 5 k-points): 44 s on 16 vCPUs (AMD EPYC)."]}}